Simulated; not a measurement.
{"material": "amorphous SiO₂/largely crystalline HfO₂ with an oxide layer of 75% Zr and 25% Mg", "family": "dipole layers between amorphous silica and largely crystalline hafnia", "design": {"dopant": "Mg", "codopant": "Zr", "share": 75}, "added_cations_1e14_per_cm2": {"Mg": 1.81, "Zr": 5.44}, "method": "Learned potentials made this structure. NEP89 quenched the two films, and PET-MAD relaxed them, and then, with every mass set to 25 u, melted the middle of the stack at 5000 K, held it at 3200 K for 4.5 ps, cooled it to 1400 K in 9 ps and then to 100 K, and relaxed it. r²SCAN at 500 eV (PAW, Γ point, dipole correction) then relaxed it for up to 12 steps, towards 0.12 eV/Å. Atoms tagged 0 stayed where the potentials put them, and those tagged 2 moved as one body. The undoped stacks' and crystalline oxides' values were calculated beforehand in the DFT code, with the same PAW files. A threshold shift is the vacuum step of a blank, which is the same stack with a layer of HfO₂, less this stack's.", "check_against_measurements": "This method missed its check: for six elements, differences between mean shifts were 0.32 V off, where 0.25 was allowed and predicting no change gives 0.44. That supports a large change's direction, and not its size. The other quantities are unchecked. No measured shift was compared for Zr.", "limits": "There is no silicon channel, gate metal or fixed charge, and the layer was put at the interface by hand. The potentials have no explicit long-range electrostatics. PET-MAD's energies favour large dipoles more than r²SCAN's do, so it probably exaggerates differences between layers. The slab's free faces can set its gap. The melt's height is fixed by an assumed volume for each oxide, which the added thickness mostly repeats.", "note": "This is one small glass. Its step scatters from glass to glass by 0.6 to 1.2 V, depending on the layer, so only the mean of many is a prediction. A state's shares are as the DFT code divides it among the atoms, and another division would give other shares.", "zero_of_the_shifts": "The blank only adds HfO₂ to HfO₂, which should shift nothing, yet its vacuum step lies 0.26 ± 0.05 V from that of the stack with no layer, for an unknown cause. So the zero of these shifts is unsure by about that much, and those from the blank were mostly more negative than the measured ones. This layer's mean shift is negative from the blank and positive from the stack with no layer, so the calculation doesn't show which way it moves a threshold.", "threshold_shift_of_all_cells_V": {"mean": -0.092, "standard_error": 0.061, "cells": 128, "mean_from_the_stack_with_no_layer": 0.173}, "r2SCAN": {"vacuum_step_hafnia_less_silica_eV": -0.22, "slab_gap_eV": 3.76, "highest_filled_state_shares": {"Si": 0.0, "O": 0.95, "Hf": 0.05, "Zr": 0.0, "Mg": 0.0}, "lowest_empty_state_shares": {"Si": 0.0, "O": 0.35, "Hf": 0.18, "Zr": 0.45, "Mg": 0.01}, "threshold_shift_V": -0.741, "largest_force_left_eV_per_angstrom": 0.113, "dopants": {"Mg": {"effective_coordination_number": 3.95, "oxygen_bond_angstrom": 2.062, "share_of_its_oxygens_on_Si": 0.44, "share_of_its_oxygens_on_Hf": 0.56}, "Zr": {"effective_coordination_number": 5.78, "oxygen_bond_angstrom": 2.124, "share_of_its_oxygens_on_Si": 0.35, "share_of_its_oxygens_on_Hf": 0.77}}, "Si_O_Si_bridges": 42, "oxygens_on_one_Si": 14, "O_O_bonds": 0}, "structure_from_the_learned_potentials": {"cell_angstrom": [10.5, 10.5, 29.0], "elements": "Si O Si O O Si Si O Si O O O O Si O Si O O O O Si O Si O O Si Si Si O O O O Si O O Si O O O Si O O O Si O Si O O O O O O O Si Si O O O O O O O Si Si Si O Si O O Si O O Hf Hf Hf Hf Hf O O O Hf Hf O Hf Hf O O O O O O Hf O O O O O O Hf Hf O Hf O O O O O O Hf O O O Hf O Hf O Hf Hf O O O O O Hf O Hf O O O O O Hf Hf O Hf Hf O O O O O O O O O Zr Zr Mg Zr Mg O O O Zr Zr O O O O O O O O O O Zr", "tags": "1111001010010000000001011110000101010010101000101011001100011111111100112221222221112211211212121111121211121212221211212212121212211221211121221111111111111111111111", "positions_angstrom": [[7.94, 5.243, 8.688], [6.357, 3.141, 15.757], [1.271, 1.52, 11.794], [9.906, 1.239, 11.905], [0.617, 8.298, 5.774], [5.634, 7.336, 8.454], [6.354, 1.842, 14.826], [6.863, 6.361, 8.904], [7.911, 8.148, 12.709], [8.092, 10.269, 7.85], [0.619, 5.64, 5.909], [4.924, 8.037, 9.727], [3.835, 1.949, 5.283], [0.667, 4.243, 6.739], [4.625, 6.351, 7.628], [8.202, 0.136, 6.255], [4.425, 3.103, 7.525], [7.179, 9.641, 5.443], [0.771, 4.534, 8.338], [8.822, 2.155, 8.484], [4.677, 1.736, 8.363], [4.335, 6.984, 13.935], [8.435, 2.931, 7.117], [2.544, 9.268, 9.776], [7.601, 1.963, 13.724], [1.313, 3.808, 13.531], [4.417, 1.539, 11.154], [1.352, 7.004, 6.37], [7.817, 1.752, 6.132], [5.42, 7.312, 5.282], [9.778, 3.491, 6.417], [10.305, 9.54, 10.311], [3.579, 0.453, 5.926], [7.29, 2.287, 18.151], [2.006, 3.444, 6.307], [3.987, 9.092, 10.519], [9.753, 10.49, 5.775], [1.272, 7.04, 8.003], [3.742, 8.501, 12.006], [5.799, 8.831, 5.848], [4.813, 10.479, 10.834], [2.869, 7.014, 5.821], [5.442, 2.631, 11.798], [7.788, 0.97, 8.898], [6.238, 1.427, 8.687], [0.658, 9.84, 6.271], [9.252, 6.04, 8.155], [2.009, 0.063, 5.717], [8.243, 4.734, 10.238], [0.725, 9.852, 7.88], [7.979, 0.432, 10.382], [8.242, 7.194, 11.419], [3.978, 0.544, 7.504], [3.627, 3.347, 6.129], [9.06, 5.778, 11.256], [1.366, 1.004, 10.221], [5.976, 8.555, 7.441], [4.214, 4.76, 5.53], [7.401, 4.099, 7.64], [1.224, 0.559, 13.174], [5.886, 7.759, 15.86], [3.91, 2.069, 9.724], [4.729, 8.434, 13.294], [0.253, 6.002, 8.817], [9.259, 10.411, 11.211], [0.826, 5.246, 14.405], [1.138, 10.049, 9.473], [8.997, 5.015, 12.689], [4.566, 9.791, 5.365], [4.319, 6.324, 6.025], [6.532, 0.47, 15.68], [10.484, 6.101, 10.437], [6.957, 4.288, 22.186], [9.545, 2.535, 23.285], [4.294, 9.537, 23.278], [2.748, 7.449, 18.477], [9.547, 9.534, 23.282], [8.398, 0.788, 23.71], [5.548, 6.036, 21.702], [2.826, 6.037, 21.897], [1.711, 4.288, 22.189], [6.105, 5.932, 19.268], [4.155, 3.075, 18.57], [2.861, 1.392, 18.267], [9.544, 6.034, 23.284], [5.588, 4.29, 23.661], [3.505, 0.464, 16.531], [1.465, 5.735, 18.287], [0.338, 7.79, 23.651], [0.994, 0.643, 15.596], [5.741, 5.157, 17.322], [1.711, 7.788, 22.181], [9.758, 4.626, 16.652], [8.396, 4.288, 23.713], [3.06, 6.675, 16.534], [0.337, 4.283, 23.659], [9.728, 7.81, 19.249], [4.802, 1.793, 14.27], [9.417, 5.924, 14.84], [2.821, 0.816, 14.546], [6.87, 0.678, 20.127], [6.96, 7.783, 22.183], [4.345, 8.742, 18.226], [2.824, 2.54, 21.901], [8.989, 2.176, 16.214], [9.086, 10.147, 15.423], [6.563, 7.762, 19.979], [0.299, 2.53, 21.703], [5.819, 2.345, 19.573], [8.078, 6.034, 21.891], [4.451, 0.737, 19.35], [5.545, 2.546, 21.701], [6.961, 0.788, 22.183], [2.824, 9.538, 21.89], [2.505, 6.469, 14.636], [5.587, 0.789, 23.65], [8.161, 0.571, 17.162], [5.692, 9.578, 19.597], [8.398, 7.78, 23.71], [3.88, 4.683, 15.377], [8.073, 2.539, 21.896], [3.147, 7.791, 23.708], [9.746, 10.31, 18.021], [4.294, 2.539, 23.287], [1.819, 8.048, 20.1], [1.708, 0.787, 22.183], [8.617, 7.511, 13.986], [3.147, 0.786, 23.709], [2.407, 2.814, 14.388], [0.296, 9.539, 21.697], [5.588, 7.788, 23.654], [0.365, 9.425, 19.511], [7.796, 3.934, 16.98], [3.147, 4.291, 23.718], [4.296, 6.038, 23.287], [9.964, 6.234, 18.149], [5.547, 9.533, 21.694], [4.256, 9.607, 14.344], [8.061, 5.492, 18.409], [6.51, 4.193, 20.084], [0.303, 6.033, 21.704], [6.682, 9.795, 17.839], [0.338, 0.783, 23.657], [8.07, 9.535, 21.901], [3.119, 1.589, 12.161], [9.676, 1.174, 14.164], [5.186, 9.474, 16.415], [0.328, 2.983, 16.275], [3.323, 4.628, 17.469], [7.301, 3.646, 12.568], [7.646, 5.294, 15.377], [5.845, 4.717, 13.459], [8.669, 9.586, 12.472], [5.676, 5.81, 15.339], [4.214, 3.606, 13.358], [1.449, 8.158, 14.739], [4.051, 5.946, 19.027], [2.642, 4.856, 13.013], [6.309, 8.423, 12.891], [1.449, 8.916, 17.724], [1.964, 3.036, 17.352], [1.1, 3.13, 12.029], [9.903, 7.238, 16.387], [1.617, 0.649, 19.657], [10.47, 3.008, 14.276], [0.318, 9.188, 16.082]]}, "structure_after_r2SCAN": {"cell_angstrom": [10.5, 10.5, 29.0], "elements": "Si O Si O O Si Si O Si O O O O Si O Si O O O O Si O Si O O Si Si Si O O O O Si O O Si O O O Si O O O Si O Si O O O O O O O Si Si O O O O O O O Si Si Si O Si O O Si O O Hf Hf Hf Hf Hf O O O Hf Hf O Hf Hf O O O O O O Hf O O O O O O Hf Hf O Hf O O O O O O Hf O O O Hf O Hf O Hf Hf O O O O O Hf O Hf O O O O O Hf Hf O Hf Hf O O O O O O O O O Zr Zr Mg Zr Mg O O O Zr Zr O O O O O O O O O O Zr", "tags": "1111001010010000000001011110000101010010101000101011001100011111111100112221222221112211211212121111121211121212221211212212121212211221211121221111111111111111111111", "positions_angstrom": [[7.948, 5.25, 8.677], [6.592, 2.74, 15.691], [1.36, 1.275, 11.786], [10.012, 1.031, 11.893], [0.617, 8.298, 5.774], [5.634, 7.336, 8.454], [6.542, 1.439, 14.772], [6.863, 6.361, 8.904], [8.024, 7.932, 12.71], [8.092, 10.269, 7.85], [0.619, 5.64, 5.909], [4.919, 7.912, 9.749], [3.835, 1.949, 5.283], [0.667, 4.243, 6.739], [4.625, 6.351, 7.628], [8.202, 0.136, 6.255], [4.425, 3.103, 7.525], [7.179, 9.641, 5.443], [0.771, 4.534, 8.338], [8.822, 2.155, 8.484], [4.677, 1.736, 8.363], [4.496, 6.628, 13.79], [8.435, 2.931, 7.117], [2.52, 9.06, 9.787], [7.769, 1.586, 13.657], [1.486, 3.485, 13.509], [4.484, 1.359, 11.111], [1.352, 7.004, 6.37], [7.817, 1.752, 6.132], [5.42, 7.312, 5.282], [9.778, 3.491, 6.417], [10.301, 9.396, 10.259], [3.579, 0.453, 5.926], [7.59, 1.816, 18.034], [2.006, 3.444, 6.307], [3.969, 8.942, 10.528], [9.753, 10.49, 5.775], [1.272, 7.04, 8.003], [3.804, 8.34, 12.014], [5.799, 8.831, 5.848], [4.823, 10.318, 10.706], [2.869, 7.014, 5.821], [5.576, 2.356, 11.773], [7.788, 0.97, 8.898], [6.238, 1.427, 8.687], [0.658, 9.84, 6.271], [9.261, 6.065, 8.161], [2.009, 0.063, 5.717], [8.305, 4.649, 10.166], [0.725, 9.852, 7.88], [8.026, 0.389, 10.37], [8.324, 7.003, 11.407], [3.978, 0.544, 7.504], [3.627, 3.347, 6.129], [9.146, 5.607, 11.23], [1.445, 0.831, 10.2], [5.976, 8.555, 7.441], [4.214, 4.76, 5.53], [7.401, 4.099, 7.64], [1.34, 0.255, 13.124], [6.092, 7.393, 15.694], [3.937, 2.019, 9.747], [4.848, 8.121, 13.246], [0.264, 5.995, 8.817], [9.278, 10.264, 11.183], [1.006, 4.929, 14.326], [1.152, 9.902, 9.465], [9.141, 4.772, 12.62], [4.566, 9.791, 5.365], [4.319, 6.324, 6.025], [6.758, 0.081, 15.63], [10.559, 6.014, 10.438], [7.364, 3.706, 22.071], [9.951, 1.952, 23.17], [4.701, 8.955, 23.163], [3.091, 6.98, 18.355], [9.953, 8.952, 23.167], [8.804, 0.206, 23.595], [5.955, 5.453, 21.587], [3.233, 5.454, 21.782], [2.117, 3.705, 22.074], [6.418, 5.392, 19.226], [4.461, 2.601, 18.543], [3.179, 0.937, 18.244], [9.95, 5.451, 23.169], [5.995, 3.708, 23.546], [3.744, 0.064, 16.486], [1.792, 5.26, 18.109], [0.745, 7.207, 23.536], [1.218, 0.267, 15.567], [6.05, 4.729, 17.257], [2.118, 7.206, 22.066], [10.028, 4.195, 16.537], [8.803, 3.705, 23.598], [3.428, 6.263, 16.419], [0.744, 3.701, 23.544], [10.053, 7.308, 19.181], [4.984, 1.408, 14.23], [9.603, 5.623, 14.764], [2.99, 0.46, 14.506], [7.252, 0.13, 19.994], [7.366, 7.2, 22.068], [4.672, 8.263, 18.142], [3.23, 1.957, 21.786], [9.245, 1.73, 16.114], [9.322, 9.733, 15.361], [6.93, 7.219, 19.863], [0.706, 1.947, 21.588], [6.161, 1.811, 19.48], [8.485, 5.451, 21.776], [4.822, 0.209, 19.213], [5.952, 1.963, 21.587], [7.368, 0.205, 22.068], [3.23, 8.956, 21.775], [2.718, 6.113, 14.576], [5.994, 0.207, 23.535], [8.444, 0.102, 17.108], [6.072, 9.036, 19.485], [8.804, 7.198, 23.595], [4.156, 4.239, 15.338], [8.48, 1.957, 21.781], [3.554, 7.209, 23.593], [10.051, 9.815, 17.94], [4.701, 1.957, 23.172], [2.158, 7.499, 19.989], [2.115, 0.205, 22.068], [8.757, 7.237, 13.947], [3.554, 0.204, 23.594], [2.561, 2.468, 14.387], [0.703, 8.956, 21.582], [5.995, 7.206, 23.539], [0.71, 8.898, 19.427], [8.075, 3.497, 16.884], [3.554, 3.708, 23.603], [4.702, 5.456, 23.172], [10.264, 5.752, 18.054], [5.953, 8.951, 21.58], [4.407, 9.25, 14.342], [8.381, 4.996, 18.347], [6.884, 3.64, 19.982], [0.71, 5.45, 21.589], [7.012, 9.268, 17.703], [0.744, 0.2, 23.542], [8.477, 8.952, 21.786], [3.225, 1.326, 12.155], [9.837, 0.832, 14.146], [5.424, 9.092, 16.339], [0.628, 2.538, 16.215], [3.621, 4.147, 17.42], [7.501, 3.338, 12.601], [7.887, 4.91, 15.318], [6.052, 4.4, 13.439], [8.732, 9.393, 12.438], [5.905, 5.44, 15.306], [4.415, 3.273, 13.394], [1.673, 7.782, 14.682], [4.352, 5.465, 18.955], [2.855, 4.495, 12.996], [6.421, 8.196, 12.84], [1.765, 8.444, 17.634], [2.26, 2.566, 17.325], [1.235, 2.883, 11.993], [10.137, 6.844, 16.336], [1.981, 0.113, 19.63], [10.651, 2.666, 14.229], [0.55, 8.8, 16.055]]}, "run_times": ["melt and quench of 2 cells with the learned potential PET-MAD, 64 runs (166 atoms): 2,265 to 5,915 s each on 4 vCPUs (AMD EPYC, Intel Xeon).", "r²SCAN relaxation, 128 runs (166 atoms): 116 to 1,186 s each on 16 vCPUs (AMD EPYC, Intel Xeon).", "HSE06 single point, 4 runs (166 atoms): 663 to 795 s each on 16 vCPUs (AMD EPYC, Intel Xeon)."]}